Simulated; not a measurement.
{"formula": "Sr2AuGa5", "space_group": "Cmcm", "property": "orbital make-up of the electronic states", "method": {"name": "r²SCAN, with Löwdin's projections of the states", "program": "our DFT code", "known_error": "In our tests on 61 crystals, our DFT code and VASP agreed within 0.05 eV on a centre and 1 point on a share nine times in ten, but another choice of orbitals often changes a share by 10 to 60% of itself, and typically moves a centre by 0.1 eV, or by 0.3 for an early metal's d and 0.7 for a metal's p."}, "notes": ["Our DFT code projects the states on free atoms' orbitals, made orthogonal by Löwdin's method, and our own script averages over energy, so counts and shares are approximate.", "A shell's centre is the mean energy of the middle 80% of its filled states, over all its element's atoms, and its marks are the means around their 10% and 90% points. Its count includes its share of the bonds, so a formally empty shell has one too.", "Energies are from the Fermi level, and states are counted down to −12 eV, or −17 for Ga 4s and Ga 4p. A shell may have gaps between its marks, so its centre is a mean and needn't be a level. Weight in a distant band can pull a mark far out, and the centre too.", "Densities of states are of both spins, and are converged to about 5%, except beside narrow peaks and in dips. Those at the Fermi level are averaged over about 0.1 eV, so beside a steep edge they take in its tail.", "The rest of the states lies in shells that aren't named, such as most elements' outer s, or in no orbital, as between the atoms. Most metals' empty p shells aren't projected on, so their neighbours' counts and shares take in part of that weight.", "The empty d shell of Sr is projected on for the shares, and not for the counts.", "The d shell of Sr is wide enough to take in part of the neighbours' states, so its weight at the Fermi level can be too high.", "These states are calculated without spin–orbit coupling, which would split Au 5d."], "values": {"filled_shells": {"Au 5d": {"electrons_per_atom": 9.7, "centre_eV": -4.89, "lower_mark_eV": -5.7, "upper_mark_eV": -4.1}, "Ga 4s": {"electrons_per_atom": 1.2, "centre_eV": -6.28, "lower_mark_eV": -9.4, "upper_mark_eV": -2.0}, "Ga 4p": {"electrons_per_atom": 2.3, "centre_eV": -3.08, "lower_mark_eV": -7.6, "upper_mark_eV": -0.6}}, "states_at_the_fermi_level_per_eV_per_atom": 0.36, "mean_states_per_eV_per_atom_in_ranges_from_the_fermi_level": {"−1.5 to 0 eV": 0.39, "−0.3 to 0 eV": 0.35, "0 to 0.3 eV": 0.34, "0 to 1.5 eV": 0.34}, "shares_at_the_fermi_level_percent": {"Ga 4p": 50, "Sr 4d": 27, "Ga 4s": 9, "Au 5d": 2, "the rest": 12}, "states_at_the_fermi_level_per_eV_per_atom_of_its_element": {"Sr 4d": 0.38, "Au 5d": 0.065, "Ga 4s": 0.052, "Ga 4p": 0.28}}, "structure": {"cell": {"a": 4.424, "b": 17.353, "c": 9.25}, "sites": [["Sr", "4a", 0, 0, 0], ["Sr", "4c", 0, 0.2014, 0.25], ["Au", "4c", 0, 0.5602, 0.25], ["Ga", "4c", 0, 0.4116, 0.25], ["Ga", "8f", 0, 0.187, 0.6085], ["Ga", "8f", 0, 0.352, 0.5168]], "relaxed_in": "r²SCAN", "starting_structure": "a calculated one from the Alexandria database"}, "ground_state": {"method": "r²SCAN", "program": "our DFT code", "energy_above_hull_meV_per_atom": 45, "magnetic_order": "none"}, "notes_on_the_results": {"notes": ["Within 1.5 eV of the Fermi level the density of states, per eV and atom and averaged over about 0.1 eV, is highest (0.46) at −1.35 eV. Within 1.5 eV of the Fermi level it is lowest (0.28) at −0.45 eV."]}, "run_times": {"this_property": ["Our DFT code, r²SCAN single point with density of states, 2 runs (16 atoms, 256 k-points, 1,575-point k-mesh for the density of states): 75 to 89 s each on 16 vCPUs (AMD EPYC).", "Of these, the runs added for the analysis of the shells (methods run: r²SCAN) used 24 vCPU-minutes.", "Of these, the runs added for the analysis of the Fermi level (methods run: r²SCAN) used 20 vCPU-minutes.", "A calculation may also rest on runs that weren't added for it."]}}